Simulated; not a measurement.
{"formula": "La2Ni4As3P", "space_group": "P-4m2", "property": "plasma frequency and Fermi velocity", "method": {"name": "r²SCAN", "program": "The DFT code and BoltzTraP2 26.3.1", "known_error": "In our tests on 28 metals, its plasma frequencies missed the measured ones by 13% in the median and were mostly too high, most of all in the magnets Fe and FeSn, at 1.7 and 2.6 times the measured."}, "notes": ["BoltzTraP2 interpolated the bands from 780 irreducible k-points. The sums over the Fermi surface are at 300 K, without spin–orbit coupling. The plasma frequency is Drude's, unscreened. All electrons are taken to have one mean free path λ, which isn't calculated. Correlations that make electrons heavier are left out."], "structure": {"cell": {"a": 4.214, "c": 9.377}, "sites": [["La", "2g", 0, 0.5, 0.2516], ["Ni", "1a", 0, 0, 0], ["Ni", "1b", 0.5, 0.5, 0], ["Ni", "2g", 0, 0.5, 0.6078], ["As", "1c", 0.5, 0.5, 0.5], ["As", "2g", 0, 0.5, 0.8708], ["P", "1d", 0, 0, 0.5]], "relaxed_in": "r²SCAN", "starting_structure": "a calculated one from the Alexandria database"}, "values": {"plasma_frequency_eV": 3.65, "rms_fermi_velocity_1e5_m_per_s": 4.72, "resistivity_times_mean_free_path_1e-16_ohm_m2": 18.6, "lowest_plasma_frequency_eV": 2.67, "highest_plasma_frequency_eV": 4.05, "resistivity_times_mean_free_path_along_best_axis_1e-16_ohm_m2": 14.7, "resistivity_times_mean_free_path_along_worst_axis_1e-16_ohm_m2": 39.5}, "ground_state": {"method": "r²SCAN", "program": "dft", "energy_above_hull_meV_per_atom": 31, "magnetic_order": "none"}, "notes_on_the_results": {"notes": ["The plasma frequency is 4.05 eV in the ab plane and 2.67 along c, with a root mean square of 3.65. On their own k-mesh, these sums have 0.38 states per eV and atom at the Fermi level.", "The resistivity times λ is 14.7 × 10⁻¹⁶ Ω m² in the ab plane and 39.5 along c, with a harmonic mean of 18.6."]}, "run_times": {"this_property": ["r²SCAN single point with band energies (10 atoms, 294 k-points, bands at 56 k-points): 26 s on 4 vCPUs (AMD EPYC).", "r²SCAN single point with band energies, 6 runs (10 atoms, 294 k-points): from 16 s (bands at 126 k-points) to 33 s (bands at 780 k-points) on 16 vCPUs (AMD EPYC), summing to 2.7 min.", "BoltzTraP2, band interpolation and Boltzmann transport, 4 runs (10 atoms, 7 bands): from 5 s (56 irreducible k-points) to 12 s (780 irreducible k-points) on 4 vCPUs (Intel Xeon), summing to 28 s.", "Together these used 47 vCPU-minutes."]}}